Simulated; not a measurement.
{"formula": "C10H3Br2Cl2IN2", "space_group": "P1", "property": "spin–orbit splittings at the band edges", "method": {"name": "r²SCAN with spin–orbit coupling", "program": "dft", "known_error": "In our tests on 11 semiconductors with no atom heavier than tellurium, r²SCAN's split-off energies were typically 5% under the measured ones (in Carrier and Wei, arXiv:cond-mat/0403409), while its gaps are usually too narrow, and its spin splittings have had only one test against measurement (Sakano et al., arXiv:1205.3005)."}, "notes": ["The bands, and so the gap, were made self-consistent with spin–orbit coupling, with no atom moved.", "Coordinates of k are in the reciprocal axes of the conventional cell.", "The remaining notes are on the crystal's structure and ground state.", "In a crystal of molecules, the gap in r²SCAN+rVV10 was typically 35 to 45% narrower than by G₀W₀ in our tests."], "structure": {"cell": {"a": 6.813, "b": 9.011, "c": 11.722, "alpha": 90.53, "beta": 101.25, "gamma": 111.47}, "sites": [["C", "1a", 0, 0, 0], ["C", "1a", 0.0023, 0.852, 0.965], ["C", "1a", 0.0549, 0.4723, 0.3301], ["C", "1a", 0.0562, 0.0569, 0.1252], ["C", "1a", 0.0834, 0.515, 0.4479], ["C", "1a", 0.2688, 0.1412, 0.1836], ["C", "1a", 0.2896, 0.6054, 0.5124], ["C", "1a", 0.3143, 0.1828, 0.3026], ["C", "1a", 0.334, 0.664, 0.6368], ["C", "1a", 0.3467, 0.8177, 0.6681], ["C", "1a", 0.3747, 0.5717, 0.7268], ["C", "1a", 0.4049, 0.8751, 0.7848], ["C", "1a", 0.4155, 0.5916, 0.3385], ["C", "1a", 0.4324, 0.6409, 0.842], ["C", "1a", 0.4613, 0.6443, 0.4559], ["C", "1a", 0.8911, 0.0332, 0.7966], ["C", "1a", 0.8953, 0.0221, 0.1891], ["C", "1a", 0.9386, 0.8028, 0.8455], ["C", "1a", 0.9403, 0.0896, 0.9133], ["C", "1a", 0.9585, 0.0726, 0.3075], ["H", "1a", 0.4176, 0.995, 0.8108], ["H", "1a", 0.4792, 0.2451, 0.3502], ["H", "1a", 0.6246, 0.7133, 0.5024], ["H", "1a", 0.7278, 0.9563, 0.1479], ["H", "1a", 0.8498, 0.1034, 0.728], ["H", "1a", 0.8951, 0.4058, 0.2775], ["N", "1a", 0.16, 0.1482, 0.364], ["N", "1a", 0.2197, 0.511, 0.276], ["N", "1a", 0.4492, 0.7881, 0.8696], ["N", "1a", 0.8888, 0.8908, 0.764], ["I", "1a", 0.0995, 0.7117, 0.0879], ["I", "1a", 0.3451, 0.3369, 0.6848], ["Br", "1a", 0.2846, 0.9504, 0.5537], ["Br", "1a", 0.4966, 0.1949, 0.1029], ["Br", "1a", 0.843, 0.4507, 0.5187], ["Br", "1a", 0.9246, 0.2881, 0.9517], ["Cl", "1a", 0.4888, 0.5356, 0.9571], ["Cl", "1a", 0.6262, 0.633, 0.2661], ["Cl", "1a", 0.7612, 0.0355, 0.3894], ["Cl", "1a", 0.9147, 0.6149, 0.7966]], "relaxed_in": "r²SCAN+rVV10", "starting_structure": "a measured one from the Crystallography Open Database"}, "values": {"r²SCAN_gap_without_the_coupling_eV": 3.31, "r²SCAN_gap_with_the_coupling_eV": 3.23, "valence_top_at": "near k = (−0.38, 0.29, 0.04)", "conduction_bottom_at": "near k = (0, 0, 0.42)", "valence_spin_splitting_meV": 47, "valence_spin_splitting_coefficient_α_eV_Å": 0.2, "conduction_spin_splitting_meV": 2, "conduction_spin_splitting_coefficient_α_eV_Å": "under 0.05"}, "ground_state": {"method": "r²SCAN+rVV10", "program": "dft", "energy_above_hull_meV_per_atom": 297, "magnetic_order": "none"}, "notes_on_the_results": {"notes": ["Without the coupling, neither edge is a threefold level that lies clear of the other bands, so no split-off energy is given.", "Spins at the valence edge: the band's two branches lie 47 meV apart. The edge lies 0.164 Å⁻¹ from the zone-boundary point k = (0.5, −0.5, 0), where time reversal makes them meet, and 21 meV higher than the band there. Near that point they part by 2αk, with a linear coefficient α of 0.20 eV Å along [2 −3 0], 0.11 roughly along [2 1 0], and next to nothing at right angles to both. The spins mix Rashba's pattern with Dresselhaus's. Their component along any one axis makes up at most 80% of their squared length, with each direction of k weighted by its splitting squared. But the spin–orbit field that splits the branches keeps less to one axis than the spins do, since they follow it more fully along some axes than along others. The field's share, which is the largest α² over the sum of α² along α's three principal axes, is 77%, and counts as the overall share. Rashba's pattern makes up 30% of the spins' squared length, with the same weights.", "Spins at the conduction edge: the band's two branches lie 2.4 meV apart. The edge lies 0.046 Å⁻¹ from the zone-boundary point k = (0, 0, 0.5), where time reversal makes them meet, and under 1 meV lower than the band there. Near that point they have no splitting that is linear in k, or one with a coefficient under 0.05 eV Å. The fit gives about 0.028, which is too small to be resolved here."]}, "run_times": {"this_property": ["r²SCAN single point, 2 runs (40 atoms): 28 s (18 k-points) and 33 s (72 k-points) on 16 vCPUs (Intel Xeon).", "r²SCAN single point with band energies, 3 runs (40 atoms, 18 k-points): from 28 s (bands at 15 k-points) to 91 s (bands at 96 k-points) on 16 vCPUs (Intel Xeon), summing to 2.6 min.", "r²SCAN+SOC single point with band energies (40 atoms, 18 k-points, with a search for the band edges over many further k-points): 91 s on 16 vCPUs (AMD EPYC).", "Together these used 83 vCPU-minutes."]}}